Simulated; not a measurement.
{"formula": "BaZn2Si2", "space_group": "I4/mmm", "property": "thermal expansion", "method": {"name": "the quasi-harmonic approximation to first order (Grüneisen's relation), by finite displacements in r²SCAN", "program": "The DFT code for the forces and stresses, with our own scripts for the phonons and their sums", "known_error": "In our test of r²SCAN on 24 metals, mostly elements, the mean coefficient near 300 K was typically 10% from the measured one, and nine in ten were within 27%, while along an axis r²SCAN and PBEsol differed by up to 7 × 10⁻⁶/K in seven metals, and by 17 in a layered one."}, "notes": ["The phonons are frozen waves at 2 special wavevectors, in supercells of up to 20 atoms, with the crystal pulled and pushed by up to 0.8%.", "The modes and the stiffness are kept as at 0 K, so above 300 K a real crystal's coefficient usually rises further than these do.", "The full quasi-harmonic approximation, which lets the crystal soften as it swells, is no surer than the first order. Here the full approximation takes each frequency as a straight line in the strain. In our test on seven cubic crystals, a fifth to a third of its rise over the first-order value came from that simplification.", "The middle third of the modes may mix unlike ones, so its mean frequency may be that of none of them.", "In our test, a finer set of wavevectors typically moved the Grüneisen parameter of a group of modes by under 0.1, but by up to 0.4, and its mean frequency by up to 6%.", "The listed modes are at the volume of 0 K, and their Grüneisen parameters are for pressure from all sides. A single mode's is less sure than a group's, above all at a low frequency.", "In a metal the axes are much less sure than their mean.", "Left out are defects, melting and other changes of phase, and any anharmonicity beyond the modes' shift with strain.", "A mean coefficient is over the directions, and at one temperature unless a range is named. The bulk moduli are Reuss's bound. Those at 0 and 300 K are the static lattice's at those temperatures' volumes, so they have only the softening that comes from swelling. The modes are grouped by frequency, and their Grüneisen parameters are weighted by heat capacity. Those, the thermal pressures and any compliances are at the volume of 0 K with zero-point motion, and the mean coefficient is the thermal pressure over three times the modulus there.", "Wavevectors q are in the reciprocal axes of the conventional cell."], "caution": "Some of these results are doubtful; see the notes after them.", "structure": {"cell": {"a": 4.492, "c": 10.128}, "sites": [["Ba", "2a", 0, 0, 0], ["Zn", "4d", 0, 0.5, 0.25], ["Si", "4e", 0, 0, 0.3794]], "relaxed_in": "r²SCAN", "starting_structure": "a calculated one from the Materials Project"}, "values": {"mean_linear_expansion_at_300_K_1e-6_per_K": 15.4, "expansion_by_axis_at_300_K_1e-6_per_K": {"a": 18.2, "b": 18.2, "c": 9.9}, "thermal_pressure_by_axis_at_300_K_MPa_per_K": {"a": 3.2, "b": 3.2, "c": 2.7}, "compliances_at_0_K_per_TPa": {"S11 + S12": 8.04, "S13": -2.85, "S33": 10.5}, "mean_linear_expansion_by_temperature_1e-6_per_K": {"100 K": 10.4, "200 K": 14.3, "300 K": 15.4, "400 K": 15.8, "500 K": 16.1, "700 K": 16.3, "1000 K": null, "1300 K": null}, "mean_linear_expansion_from_300_to_1000_K_1e-6_per_K": null, "fully_quasi_harmonic_expansion_at_300_K_1e-6_per_K": 16.7, "mean_gruneisen_parameter_at_300_K": 1.6, "mean_frequency_by_third_of_the_modes_cm-1": {"lowest": 91, "middle": 147, "highest": 268}, "gruneisen_parameter_by_third_of_the_modes": {"lowest": 1.7, "middle": 1.5, "highest": 1.6}, "part_of_mean_expansion_by_third_of_the_modes_1e-6_per_K": {"lowest": 5.7, "middle": 4.9, "highest": 4.9}, "thermal_pressure_at_300_K_MPa_per_K": 3.0, "zero_point_swelling_percent_of_volume": 0.59, "volume_at_300_K_Å3_per_atom": 20.76, "density_at_300_K_g_per_cm3": 5.19, "static_bulk_modulus_GPa": 67, "bulk_modulus_at_0_K_GPa": 66, "bulk_modulus_at_300_K_GPa": 63, "heat_capacity_at_constant_pressure_at_300_K_J_per_K_mol_atoms": 24.0, "specific_heat_at_300_K_J_per_g_K": 0.37, "electrons_part_of_heat_capacity_J_per_K_mol_atoms": 0.1, "calculated_wavevectors": [{"at": "q = (1/4, 1/4, 1/2)", "percent_of_zone": 50.0, "modes_as_cm-1_and_gruneisen_parameter": [[58, 1.7], [79, 2.0], [94, 1.6], [109, 1.8], [111, 1.6], [112, 1.4], [128, 1.6], [130, 1.6], [132, 1.2], [219, 1.77], [234, 1.91], [238, 1.64], [259, 1.37], [265, 1.41], [349, 1.76]]}, {"at": "q = (1/4, 1/4, 1)", "percent_of_zone": 50.0, "modes_as_cm-1_and_gruneisen_parameter": [[53, 1.2], [91, 1.8], [96, 1.8], [102, 2.0], [112, 1.4], [119, 1.1], [127, 1.5], [128, 1.7], [140, 1.6], [234, 1.4], [234, 1.9], [238, 1.91], [258, 1.45], [260, 1.27], [341, 1.8]]}]}, "ground_state": {"method": "r²SCAN", "program": "dft", "energy_above_hull_meV_per_atom": 0, "magnetic_order": "none"}, "notes_on_the_results": {"notes": ["The wavevectors were chosen by the learned potentials PET-OMAD and PET-MAD, which give 20.2 and 17.4 × 10⁻⁶/K for the mean coefficient at 300 K, on structures that the potentials relaxed and DFT didn't. In our tests such a set typically missed a denser one's mean coefficient by 1%, and one time in ten by 4%, and an axis by three times as much.", "By 1000 K its length along an axis has changed by over 1.7%, beyond which this first-order theory isn't trusted. At face value, and if the crystal stays solid, its mean coefficients in 10⁻⁶/K are 16.4 at 1000 K, 16.5 at 1300 K and an average of 16.1 from 300 to 1000 K, none of which is counted as a result.", "No mode at these wavevectors has a negative Grüneisen parameter.", "In DFT the crystal has no imaginary mode at the wavevectors that were calculated for these numbers, near the volume that zero-point motion gives it. The electrons are smeared by 0.25 eV, which can hide an instability that comes from states near the Fermi level. The crystal is stable throughout the zone in the learned potentials PET-OMAD, PET-MAD and PET-OMat, on structures that the potentials relaxed and DFT didn't.", "A separate calculation of its harmonic spectrum, by frozen waves, found no imaginary mode at its own wavevectors.", "The remaining notes are on the crystal's structure and ground state.", "Learned potentials relaxed some other structures of this formula and put them higher, and DFT didn't calculate them, so one may still be lower."]}, "run_times": {"this_property": ["The learned potential PET-OMAD, relaxation, and quasi-harmonic phonons in supercells (5-atom unit cell): 52 s on 4 vCPUs (Intel Xeon).", "The learned potential PET-MAD, relaxation, and quasi-harmonic phonons in supercells (5-atom unit cell): 59 s on 4 vCPUs (Intel Xeon).", "The learned potential PET-OMat, relaxation, and quasi-harmonic phonons in supercells (5-atom unit cell): 65 s on 4 vCPUs (Intel Xeon).", "r²SCAN single point, 12 runs (5 atoms, 864 k-points): 9 to 19 s each on 4 vCPUs, summing to 3.1 min.", "r²SCAN single point, 32 runs (20 atoms): from 8 s to 39 s (both of those: 72 k-points) on 16 vCPUs, summing to 7.8 min.", "Together these used 2.5 vCPU-hours."]}}